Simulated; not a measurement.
{"film": "CoSi", "face": "CoSi(100)", "precursor": "Co(CH2CHCH2)(CO)3", "co_reactants": ["SiH3CH3"], "about": "A calculated cycle of thermal atomic layer deposition (ALD), in growth on one face of the film itself, so it says nothing of nucleation on another material. Its values are calculated, and use a measurement only where they say so. The precursor and the process may never have been tried, and volatility wasn't calculated. * marks an adsorbed species, (g) a gas and (s) a solid. Formulas show which atoms are joined, and no multiple bonds.", "caveat": "In rev-vdW-DF2's tests of this slab with Cl, CO and an adatom, a finer k-mesh than the energies' moved an energy of adsorption by up to 0.008 eV (0.5%), a wider cell (where the site was the same) by 0.005 eV (0.3%), and more held layers by 0.01 eV (0.7%), where the percentages are of those energies' mean size. The clean slab has no moment in rev-vdW-DF2, but r²SCAN+rVV10 has a magnetic state that is 20 meV an atom lower, which isn't used.", "series": ["Thermal ALD on CoSi(100) with SiH3CH3, in which the metal's precursor changes", "Thermal ALD on CoSi(100) from Co(CH2CHCH2)(CO)3, in which the co-reactant changes", "Thermal ALD from Co(CH2CHCH2)(CO)3 and SiH3CH3, in which the film or its face changes"], "conditions": "Co(CH2CHCH2)(CO)3 at 10 Pa for 2 s, then SiH3CH3 at 100 Pa for 10 s, each followed by 5 s in vacuum.", "method": {"slab": "The slab was cut from the crystal at rev-vdW-DF2's lattice (a = 4.419 Å), and is 7.5 Å thick, with its lowest 50% of atoms held and Co and Si outermost. In rev-vdW-DF2 it had the lowest surface energy, by only 1 to 3%, of 29 endings of 6 low-index faces that aren't polar, each in its smallest cell, at chemical potentials midway between those of the film's equilibria with its two neighbouring solids.", "dft": "Plane-wave PAW DFT in our DFT code. Each adsorbed fragment and each step was calculated alone on a slab about 11 to 14 Å wide. Learned potentials proposed poses and paths, and rev-vdW-DF2 gave the structures and the adsorbates' harmonic vibrations. r²SCAN+rVV10, optB88-vdW and RPBE are single points on those. optB88-vdW is close kin to rev-vdW-DF2, so their agreement shows little. RPBE has no dispersion, and can leave a molecule unbound on those structures, which acts as a false barrier to its landing, so its kinetics means little for bulky precursors. r²SCAN+rVV10 would make this slab a magnet, so for states with a moment it ran without spin, and rev-vdW-DF2's change with spin was added. ", "network": "The steps were listed by rule: the loss of each ligand, the scissions of small fragments, chosen transfers of H and of ligands, and the ways to volatile products. A step outside that list may be faster. A metal complex or silane that any of our cycles doses is taken only in the pose in which it lands, even where a step makes it on the face. Some have a form that is lower by 0.2 to about 2 eV, so such a step can be far too slow. A larger ligand breaks down only by the one or two routes that a rough search with the learned potential PET-MAD found easiest, and takes H in one order. That choice matters: for one Ru precursor, adding other cycles' carbon fragments cut the growth 7 to 600 times, and the precursor's own deposition thousands of times.", "rates": "Harmonic transition-state theory, on the adsorbates' own modes less a saddle's lowest, with those under 50 cm⁻¹ raised to that, and ideal gases with their full entropy. There's no tunnelling, and equivalent paths count once. Diffusion and a molecule's landing in its adsorbed state are assumed to have no barrier. An atom joins or leaves a solid, with no barrier, as a bare adatom. On a flat face a lone one usually lies well above the solid, so the last ligand may leave more easily at a real step or island. A metal atom can also do so with one of the face's O, as at a kink, and in a further run with one halogen. Either can give etching, which may or may not be real. Where DFT's layers of a compound film's own elements, or of Al or Zn, gather into islands, atoms also pass straight between those and the solids, which can speed etching as well as growth, though a step's values are a lone adatom's. Other atoms first have to leave theirs.", "simulation": "Our own mean-field rate equations, with 15 sites a nm² and nothing fitted to measurements, ran from the clean face for up to 100 cycles. Residues can go on building up for thousands, so even a growth that isn't marked as still changing may later fall, or stop. By-products never return, one with a metal, Si or B but no C or H leaves no faster than its vapour pressure in that functional allows (where it isn't also a reactant, and the calculated solids and 100 Pa of O2 can make it up; RPBE's is often many powers of ten above the others', and can give false etching), and the face keeps its structure. In a cycle, residues stay on top and block the face, and a solid that their chemical potentials favour is only noted. The precursor was also run by itself, on the steps that all its cycles on this face share, and once more with its metal's carbides, nitrides, oxides and phosphides free to grow and one atomic layer of the film within reach. Any carbon of its own can also become graphite, with no barrier, in a third such run, and in no other. In those three its own O, and its N except on a nitride, are crowded as its other fragments are. No other solid has a surface of its own, so the model can miss the growth of an oxide that ends a real window. The cycles ended sooner only where they repeated exactly, or were very slow to integrate. Any others are marked as still changing if their deposit varied by over 5% plus 0.005 atoms a nm² in the last 30, unless they swing. A swing's mean can depend on the time steps. The metal and each calculated compound of the film's two elements can grow, with no barrier to nucleation or to mixing, though a bare metal atom reaches a compound only through its pure solid, and one atomic layer of the earlier film can react in each cycle, or in the whole of a reactant's run by itself. Many windows rest on that depth. Si or B that nothing takes up stays adsorbed, so its dose limits itself by assumption. Bare foreign adatoms that are under 1e-20 a site name no solid, unless the face also holds islands of them, or bare carbon chains.", "crowding": "A fragment's binding weakens as in DFT's layers of it, or of one with the same two or more atoms other than H, and steeply beyond the densest, which a small cell can make too sharp for a large ligand. Any other, and NH3, is raised by the layer's spreading pressure times its van der Waals footprint, and if it's volatile by at most its binding. Any attraction in DFT's layers is left out, unless single atoms gather into islands. A gas with a calculated vapour pressure counts as volatile above 1e-4 Pa, a sharp switch that can itself start or stop the growth. Only this cycle's own layers lend their curves, so another cycle on this face may crowd the same fragment differently. A molecule that may lie on top of the layer takes almost no room, so one that evaporates slowly can pile up past a layer. A metal complex's saddle is raised as its reactants are, and any other by the mean of its two sides. There are no hydrogen bonds between unlike species, so NH3 and H2O are hindered too much. In 5678 of our rev-vdW-DF2 calculations of a fragment or a saddle in a layer of another, made after this rule was chosen, the mean rise was 0.52 eV, and 0.80 eV by this rule, whose mean error was 0.50 eV (77% of the rises' mean size). 40% of those layers were of O, CO, Cl or F, and 75% on pure metals. A full layer can jam, since a step's products need their whole size in it, which can give a false lack of growth. Growth can be very sensitive to those sizes: making one residue 7% smaller cut one cycle's a hundredfold, and giving fragments that differ only in H their own sizes, in place of one, moved some onsets by over 200 K, in several functionals alike. The model also assumes that H crowds only H, that bare metal atoms crowd only each other, that a co-reactant's own O, N, halogen, Si, B, Al or Zn species crowd only each other (but for O beside a halide or oxide precursor), and that all the rest crowd each other. In DFT's layers those groups do crowd each other. The assumption stands in for a real layer's defects and for reactions on top of it, so the groups' amounts can add up to more than a real face holds. One further run has a single group. Where a layer was calculated in two cells, and its lone fragment binds more strongly in the wider one than in the narrower, that gain is left out, as is any smaller repulsion."}, "checks_against_measurements": ["This model missed our pass mark against published processes (70% of each outcome right, and temperatures within 50 K, better than guessing their median and 75% in order). So did an earlier version, whose cases guided its changes. It ran at its own doses, on flat faces, and is fitted to no case, but wasn't built blind to any. Growth counted, self-limited or not, at any temperature that the paper tried, unless one foreign solid stayed favoured. The figures are rev-vdW-DF2's. Its new cases are too few for a pass. Of 6 processes that grew the metal, it grew it in 3, but all of those are just old cases with one more dose. In 6 that grew an oxide or a nitride, it grew no metal, but nothing else either. For 7 precursors, its temperatures of decomposition were a mean 219 K from the published ones (42% of the absolute temperature; +162 K with its sign), or 120 K (23%; +40 K) if their carbon can become graphite, against 85 K for guessing their median. Many of the published ones are only upper bounds, and one is disputed. On the old cases, which are no test of the changes, it grew the metal in 19 of the 24 that did (RPBE in 4, and rev-vdW-DF2 in 2 if every adsorbate crowds every other), and wrongly in 3 of the 11 that didn't. It was off by 78 K (16%; +58 K) in 18 lowest reported temperatures of growth, against 47 K for guessing, and by 267 K (50%; +255 K) in 8 of decomposition, or 126 K (24%; +37 K) with graphite, against 86 K. Temperatures outside 50 to 650 °C count as those ends, and without graphite 9 of the 15 precursors didn't decompose below 650 °C. Most of the processes that grew the metal burn the ligands of Ru, Rh or Ir, and none confirms the model's growth from a chloride, or of a silicide or an aluminide.", "Against the tabulated enthalpies of 26 whole reactions of 12 precursors (halides, carbonyls and RuO₄), for each molecule of precursor, the mean absolute error was 1.57 eV (47% of the mean size) in rev-vdW-DF2, 1.59 (47%) in r²SCAN+rVV10, 1.94 (57%) in optB88-vdW and 1.76 (52%) in RPBE. Every one was too far uphill in every method, so the methods' spread doesn't show this error. VASP repeated three of them in all but RPBE, and was a further 0.05 to 0.36 eV uphill (2% to 13% of the error). In rev-vdW-DF2, 93 differences between them of over 0.3 eV (5.1 on average) were 15% off, and 95% had the right sign. So rev-vdW-DF2 missed our pass mark (0.5 eV and 15%). For 3 that burn two precursors' ligands, the mean absolute error was 5.53 eV (8.9% of the mean size) in rev-vdW-DF2, 4.46 (7.1%) in r²SCAN+rVV10, 5.67 (9.1%) in optB88-vdW and 4.88 (7.8%) in RPBE. So rev-vdW-DF2 missed our pass mark (the same).", "Against 15 barriers of small molecules on Ru, Rh, Ir and NiAl, derived from measurements (three are those of functionals that match molecular beams, one of them RPBE), the mean absolute error was 0.41 eV (46% of the mean size) in rev-vdW-DF2, 0.50 (55%) in r²SCAN+rVV10, 0.35 (39%) in optB88-vdW and 0.16 (18%) in RPBE. On average rev-vdW-DF2 put the 7 from the gas 0.56 eV (77%) too low, the 5 splittings on the surface 0.29 eV (31%) too low and the 3 recombinations 0.28 eV (22%) too high. In rev-vdW-DF2, 29 differences between them of over 0.2 eV (0.87 on average) were 58% off, and 86% had the right sign. So rev-vdW-DF2 missed our pass mark (0.2 eV and 25%, with differences under 50% off and 85% right in sign). RPBE met it. Trends between faces are barely tested. No measured case had a halogen, a precursor or a large ligand, or was on Mo or a silicide.", "Against 9 binding energies of H, O and small molecules on Ru, Rh and Ir, derived from measurements, the mean absolute error was 0.33 eV (29% of the mean size) in rev-vdW-DF2, 0.49 (43%) in r²SCAN+rVV10, 0.33 (29%) in optB88-vdW and 0.29 (25%) in RPBE. In rev-vdW-DF2, all of them were too strong. RPBE's error is mostly that of NH₃ and two alkanes, which it binds too weakly or not at all. In rev-vdW-DF2, 7 differences between them of over 0.2 eV (0.61 on average) were 25% off, and 100% had the right sign. So rev-vdW-DF2 missed our pass mark (0.2 eV and 25%, with differences under 50% off and 85% right in sign). Trends between faces are barely tested. No measured case had a halogen, a precursor or a large ligand, or was on Mo or a compound."], "this_network": {"fragments": 60, "steps": {"with a saddle": 90, "with no saddle on their lowest proposed path": 4}, "layers": 15}, "how_steps_are_given": "All are for the bare face, and count from reactants that lie apart, so crowding changes them. A rate is the constant times each reactant's coverage, and a landing's is for one site at its dose's pressure. The bonds and the prefactor are rev-vdW-DF2's, and the prefactor goes with the electronic barrier at 300 °C. The lists of fastest steps rank only scissions, chosen transfers and desorption, and not additions or most other reverse steps, which may be faster.", "cycle": {"simulation": "rev-vdW-DF2's at 175 °C", "outcome": "self-limited growth, off the film's composition, with solid C favoured", "its last cycle's balance for each Co atom, to two figures, without traces but with side reactions, which an endless supply of gas can make huge": "Co(CH2CHCH2)(CO)3(g) + 2 SiH3CH3(g) → CoSi2(s) + 0.28 CH3CHCH2(g) + 1.3 C2H4(g) + 0.78 C2H2(g) + 3 CO(g) + 4.3 H2(g)", "route": "One closed route along that cycle's net flows, for one unit of CoSi2. Others run beside it, so its net reaction needn't be the balance.", "net": {"reaction": "Co(CH2CHCH2)(CO)3(g) + 2 SiH3CH3(g) → CoSi2(s) + 3/2 C2H4(g) + C2H2(g) + 3 CO(g) + 9/2 H2(g)", "electronic energy, and free energy at 200, 300 and 400 °C with each gas at 1 bar, in eV": {"rev-vdW-DF2": [4.96, 0.07, -0.8, -1.68], "r²SCAN+rVV10": [5.48, 0.59, -0.28, -1.16], "optB88-vdW": [5.11, 0.23, -0.65, -1.53], "RPBE": [4.81, -0.08, -0.95, -1.83]}, "agreement": "The functionals agree on the sign at 300 °C, where they differ by up to 0.67 eV, or 100% of its mean size.", "by_other_methods": {"about": "Enthalpy at 298 K, partly from measurement. The gases and the solid's free atoms are in each method, in Gaussians, with rev-vdW-DF2's vibrations. The atoms condense by their elements' measured enthalpies of sublimation (CRC Handbook, 2000), and a compound forms from its elements in rev-vdW-DF2. It has no spin–orbit coupling, whose lowering of a heavy atom would put deposition further downhill. No rate or simulation uses it. Against the tabulated enthalpies of 12 reductions of gaseous halides and oxides by H₂, the mean absolute error was 0.46 eV (20% of the mean size) in ωB97M-V, 0.55 (23%) in ωB97M(2) and 0.35 (15%) in CCSD(T). So ωB97M-V missed our pass mark (0.5 eV and 15%). On the 26 reactions by which the slabs' methods were checked, the mean absolute error was 0.72 eV (21% of the mean size) in ωB97M-V, 0.85 (25%) in ωB97M(2) and 0.32 (9.4%) in CCSD(T). On the 3 that burn ligands, the mean absolute error was 1.68 eV (2.7% of the mean size) in ωB97M-V, 1.68 (2.7%) in ωB97M(2) and 0.32 (2.1%) in CCSD(T) (on the 1 that gave a value). No scored case had Rh or Ir. The double hybrid ωB97M(2) can break down on Ni and Co complexes: it gives 4.0 eV for Ni(CO)4 → Ni + 4 CO, over twice CCSD(T)'s 1.9. No scored case had Co.", "enthalpy_at_25_°C_eV": {"ωB97M-V": 2.24, "ωB97M(2)": 5.88}}}, "doses": [{"dose": "Co(CH2CHCH2)(CO)3", "sum": "Co(CH2CHCH2)(CO)3(g) → Co(CH2CHCH)* + 3 CO(g) + 1/2 H2(g)", "steps": [{"step": "Co(CH2CHCH2)(CO)3(g) → Co(CH2CHCH2)(CO)3*", "rev-vdW-DF2": [-2.01, 0.0, 3.8, 3.7, 3.7], "r²SCAN+rVV10": [-2.34, 0.0, 3.8, 3.7, 3.7], "optB88-vdW": [-1.94, 0.0, 3.8, 3.7, 3.7], "RPBE": [-0.17, 0.0, -1.5, -1.6, -1.7]}, {"step": "Co(CH2CHCH2)(CO)3* → Co(CH2CHCH2)(CO)2* + CO*", "rev-vdW-DF2": [-1.94, 0.36, 9.9, 10.6, 11.1], "r²SCAN+rVV10": [-1.96, 0.41, 9.3, 10.1, 10.7], "optB88-vdW": [-1.92, 0.27, 10.8, 11.4, 11.7], "RPBE": [-2.08, 0.05, 13.0, 13.1, 13.1], "bonds_at_the_saddle": "Co–C 3.15 Å", "log10_prefactor": 13.7}, {"step": "Co(CH2CHCH2)(CO)2* → Co(CH2CHCH2)(CO)* + CO*", "rev-vdW-DF2": [-0.62, 0.22, 10.4, 10.9, 11.2], "r²SCAN+rVV10": [-0.71, 0.22, 10.4, 10.9, 11.2], "optB88-vdW": [-0.57, 0.22, 10.5, 10.9, 11.2], "RPBE": [-0.75, 0.13, 11.5, 11.7, 11.9], "bonds_at_the_saddle": "Co–C 2.35 Å", "log10_prefactor": 12.9}, {"step": "Co(CH2CHCH2)(CO)* → Co(CH2CHCH2)* + CO*", "rev-vdW-DF2": [-0.12, 0.35, 9.4, 10.2, 10.7], "r²SCAN+rVV10": [-0.2, 0.32, 9.8, 10.5, 11.0], "optB88-vdW": [-0.16, 0.28, 10.1, 10.8, 11.2], "RPBE": [-0.27, 0.23, 10.7, 11.2, 11.6], "bonds_at_the_saddle": "Co–C 2.37 Å", "log10_prefactor": 13.3}, {"step": "Co(CH2CHCH2)* → Co(CH2CHCH)* + H*", "rev-vdW-DF2": [0.5, 0.69, 6.3, 7.4, 8.2], "r²SCAN+rVV10": [0.53, 0.72, 6.0, 7.2, 8.0], "optB88-vdW": [0.52, 0.75, 5.7, 6.9, 7.8], "RPBE": [0.56, 0.73, 5.9, 7.1, 7.9], "bonds_at_the_saddle": "C–H 1.78 Å", "log10_prefactor": 13.5}, {"step": "CO* → CO(g)", "times": "3", "rev-vdW-DF2": [2.08, 2.08, -5.6, -1.9, 0.6], "r²SCAN+rVV10": [2.26, 2.26, -7.5, -3.5, -0.7], "optB88-vdW": [2.04, 2.04, -5.2, -1.6, 0.9], "RPBE": [1.72, 1.72, -1.7, 1.3, 3.4], "log10_prefactor": 16.4}, {"step": "2 H* → H2*", "times": "1/2", "rev-vdW-DF2": [-0.21, 0.22, 11.6, 12.0, 12.3], "r²SCAN+rVV10": [-0.26, 0.16, 12.2, 12.5, 12.7], "optB88-vdW": [-0.2, 0.26, 11.1, 11.6, 11.9], "RPBE": [-0.21, 0.26, 11.1, 11.6, 11.9], "bonds_at_the_saddle": "H–H 1.97 Å", "log10_prefactor": 13.9}, {"step": "H2* → H2(g)", "times": "1/2", "rev-vdW-DF2": [0.66, 0.66, 8.5, 9.6, 10.3], "r²SCAN+rVV10": [0.83, 0.83, 6.6, 8.0, 9.0], "optB88-vdW": [0.59, 0.59, 9.2, 10.2, 10.8], "RPBE": [0.44, 0.44, 10.8, 11.5, 11.9], "log10_prefactor": 15.3}]}, {"dose": "SiH3CH3", "sum": "Co(CH2CHCH)* + 2 SiH3CH3(g) → CoSi2(s) + 3/2 C2H4(g) + C2H2(g) + 4 H2(g)", "steps": [{"step": "Co(CH2CHCH)* → Co* + CH2CHCH*", "rev-vdW-DF2": [0.58, 1.41, -1.7, 0.8, 2.5], "r²SCAN+rVV10": [0.68, 1.61, -3.9, -1.0, 1.0], "optB88-vdW": [0.57, 1.4, -1.7, 0.8, 2.6], "RPBE": [0.54, 1.4, -1.7, 0.8, 2.6], "bonds_at_the_saddle": "Co–C 2.48 Å", "log10_prefactor": 13.1}, {"step": "SiH3CH3(g) → SiH3CH3*", "times": "2", "rev-vdW-DF2": [-1.22, 0.0, 5.1, 5.0, 5.0], "r²SCAN+rVV10": [-1.47, 0.0, 5.1, 5.0, 5.0], "optB88-vdW": [-1.11, 0.0, 5.1, 5.0, 5.0], "RPBE": [-0.52, 0.0, 5.1, 5.0, 5.0]}, {"step": "CH2CHCH* → CH2CHC* + H*", "rev-vdW-DF2": [0.43, 0.91, 4.9, 6.4, 7.4], "r²SCAN+rVV10": [0.45, 0.98, 4.2, 5.8, 6.9], "optB88-vdW": [0.46, 0.96, 4.4, 5.9, 7.1], "RPBE": [0.59, 1.1, 2.9, 4.7, 6.0], "bonds_at_the_saddle": "C–H 1.56 Å", "log10_prefactor": 14.4}, {"step": "CH2CHC* → CHC* + CH2*", "rev-vdW-DF2": [0.9, 1.49, -2.0, 0.6, 2.5], "r²SCAN+rVV10": [0.89, 1.48, -1.9, 0.7, 2.5], "optB88-vdW": [0.83, 1.53, -2.4, 0.3, 2.2], "RPBE": [0.67, 1.53, -2.4, 0.3, 2.2], "bonds_at_the_saddle": "C–C 2.14 Å", "log10_prefactor": 13.7}, {"step": "SiH3CH3* → SiH2CH3* + H*, with no saddle by assumption", "times": "2", "note": "Many starts of SiH3CH3* fell apart as they relaxed on the learned potential PET-MAD, so the simulation lets it split and rejoin with no saddle, beside any path that has one. DFT didn't test that.", "reaction_energy_eV": {"rev-vdW-DF2": -0.27, "r²SCAN+rVV10": -0.32, "optB88-vdW": -0.18, "RPBE": -0.16}}, {"step": "SiH2CH3* → SiHCH3* + H*", "times": "2", "rev-vdW-DF2": [-0.05, 0.13, 12.2, 12.4, 12.5], "r²SCAN+rVV10": [-0.12, 0.08, 12.7, 12.8, 12.8], "optB88-vdW": [0.0, 0.18, 11.7, 11.9, 12.1], "RPBE": [-0.06, 0.09, 12.6, 12.7, 12.8], "bonds_at_the_saddle": "Si–H 2.21 Å", "log10_prefactor": 13.5}, {"step": "SiHCH3* → SiCH3* + H*", "times": "2", "rev-vdW-DF2": [0.29, 0.29, 10.3, 10.9, 11.4], "r²SCAN+rVV10": [0.37, 0.37, 9.5, 10.2, 10.8], "optB88-vdW": [0.29, 0.29, 10.4, 11.0, 11.4], "RPBE": [0.28, 0.28, 10.5, 11.1, 11.5], "bonds_at_the_saddle": "Si–H 2.55 Å", "log10_prefactor": 13.5}, {"step": "SiCH3* → CH3* + Si*", "times": "2", "rev-vdW-DF2": [0.19, 0.9, 3.4, 5.0, 6.1], "r²SCAN+rVV10": [0.23, 1.08, 1.5, 3.4, 4.8], "optB88-vdW": [0.2, 0.88, 3.6, 5.2, 6.3], "RPBE": [0.33, 1.01, 2.2, 4.1, 5.3], "bonds_at_the_saddle": "C–Si 2.40 Å", "log10_prefactor": 13.0}, {"step": "CH3* → CH2* + H*", "times": "2", "rev-vdW-DF2": [0.46, 0.5, 8.5, 9.3, 9.9], "r²SCAN+rVV10": [0.53, 0.57, 7.9, 8.8, 9.4], "optB88-vdW": [0.46, 0.53, 8.2, 9.1, 9.7], "RPBE": [0.51, 0.57, 7.9, 8.8, 9.4], "bonds_at_the_saddle": "C–H 1.79 Å", "log10_prefactor": 13.8}, {"step": "CHC* + H* → C2H2*", "rev-vdW-DF2": [-0.6, 0.18, 10.6, 10.9, 11.1], "r²SCAN+rVV10": [-0.57, 0.17, 10.8, 11.1, 11.3], "optB88-vdW": [-0.53, 0.3, 9.3, 9.9, 10.3], "RPBE": [-0.45, 0.52, 7.1, 8.0, 8.7], "bonds_at_the_saddle": "C–H 1.78 Å", "log10_prefactor": 12.5}, {"step": "C2H2* → C2H2(g)", "rev-vdW-DF2": [2.07, 2.07, -4.1, -0.4, 2.2], "r²SCAN+rVV10": [2.26, 2.26, -6.2, -2.1, 0.7], "optB88-vdW": [1.93, 1.93, -2.7, 0.8, 3.2], "RPBE": [1.34, 1.34, 3.7, 6.0, 7.7], "log10_prefactor": 17.8}, {"step": "2 CH2* → C2H4*", "times": "3/2", "rev-vdW-DF2": [-0.65, 0.44, 8.0, 8.8, 9.4], "r²SCAN+rVV10": [-0.63, 0.47, 7.7, 8.6, 9.2], "optB88-vdW": [-0.61, 0.5, 7.3, 8.3, 9.0], "RPBE": [-0.7, 0.47, 7.6, 8.5, 9.2], "bonds_at_the_saddle": "C–C 2.05 Å", "log10_prefactor": 12.7}, {"step": "C2H4* → C2H4(g)", "times": "3/2", "rev-vdW-DF2": [1.32, 1.32, 2.9, 5.2, 6.8], "r²SCAN+rVV10": [1.47, 1.47, 1.4, 3.9, 5.7], "optB88-vdW": [1.27, 1.27, 3.5, 5.7, 7.2], "RPBE": [0.69, 0.69, 9.6, 10.8, 11.5], "log10_prefactor": 16.8}, {"step": "2 H* → H2*", "times": "4", "values": "as above"}, {"step": "H2* → H2(g)", "times": "4", "values": "as above"}, {"step": "Co* → Co(s)", "note": "r²SCAN+rVV10's energy is left out, since the adatom's borrowed change with spin wouldn't cancel against the solid's own. That functional's simulation still uses it.", "reaction_energy_eV": {"rev-vdW-DF2": -1.12, "optB88-vdW": -1.08, "RPBE": -0.96}}, {"step": "1/2 Co(s) + Si* → 1/2 CoSi2(s)", "times": "2", "reaction_energy_eV": {"rev-vdW-DF2": -0.59, "r²SCAN+rVV10": -0.55, "optB88-vdW": -0.58, "RPBE": -0.57}}]}]}, "competing_reactions": {"fastest_steps_of_each_reactant_and_ligand": {"Co(CH2CHCH2)(CO)3*": [{"step": "Co(CH2CHCH2)(CO)3* → Co(CH2CHCH2)(CO)2* + CO*", "values": "as above"}, {"step": "Co(CH2CHCH2)(CO)3* → Co(CH2CHCH)(CO)3* + H*", "rev-vdW-DF2": [-0.29, 0.55, 9.0, 9.9, 10.5], "r²SCAN+rVV10": [-0.31, 0.59, 8.7, 9.6, 10.3], "optB88-vdW": [-0.21, 0.54, 9.1, 10.0, 10.6], "RPBE": [-0.19, 0.28, 11.9, 12.3, 12.5], "bonds_at_the_saddle": "C–H 1.54 Å", "log10_prefactor": 14.8}, {"step": "Co(CH2CHCH2)(CO)3* + H* → Co(CO)3* + CH3CHCH2*", "note": "Its top is the highest of several saddles.", "rev-vdW-DF2": [-1.77, 0.81, 5.2, 6.8, 7.9], "r²SCAN+rVV10": [-1.74, 0.96, 3.7, 5.5, 6.8], "optB88-vdW": [-1.8, 0.76, 5.7, 7.2, 8.2], "RPBE": [-2.16, 0.65, 7.0, 8.2, 9.1], "bonds_at_the_saddle": "Co–C 2.06 Å, C–H 1.73 Å", "log10_prefactor": 13.9}, {"step": "Co(CH2CHCH2)(CO)3* → Co(CH2CHCH2)(CO)3(g)", "rev-vdW-DF2": [2.01, 2.01, -1.3, 2.3, 4.8], "r²SCAN+rVV10": [2.34, 2.34, -4.9, -0.6, 2.3], "optB88-vdW": [1.94, 1.94, -0.7, 2.9, 5.3], "RPBE": [0.17, 0.17, 13.0, 13.1, 13.1], "log10_prefactor": 20.0}], "SiH3CH3*": [{"step": "SiH3CH3* → SiH2CH3* + H*, with no saddle by assumption", "values": "as above"}, {"step": "SiH3CH3* → SiH2CH3* + H*", "rev-vdW-DF2": [-0.27, 0.2, 11.6, 11.9, 12.1], "r²SCAN+rVV10": [-0.32, 0.23, 11.3, 11.7, 12.0], "optB88-vdW": [-0.18, 0.23, 11.3, 11.6, 11.9], "RPBE": [-0.16, 0.22, 11.3, 11.7, 12.0], "bonds_at_the_saddle": "Si–H 2.55 Å", "log10_prefactor": 13.7}, {"step": "SiH3CH3* → SiH3CH3(g)", "rev-vdW-DF2": [1.22, 1.22, 3.9, 6.0, 7.5], "r²SCAN+rVV10": [1.47, 1.47, 1.2, 3.8, 5.6], "optB88-vdW": [1.11, 1.11, 5.0, 7.0, 8.3], "RPBE": [0.52, 0.52, 11.3, 12.2, 12.7], "log10_prefactor": 16.7}], "CH2CHCH2*": [{"step": "CH2CHCH2* → CH2CHCH* + H*", "rev-vdW-DF2": [0.49, 1.27, 2.0, 4.1, 5.6], "r²SCAN+rVV10": [0.47, 1.38, 0.8, 3.2, 4.8], "optB88-vdW": [0.54, 1.29, 1.8, 4.0, 5.5], "RPBE": [0.59, 1.33, 1.4, 3.6, 5.2], "bonds_at_the_saddle": "C–H 1.84 Å", "log10_prefactor": 15.3}, {"step": "CH2CHCH2* → CH2CH* + CH2*", "rev-vdW-DF2": [0.4, 1.16, 1.6, 3.6, 5.0], "r²SCAN+rVV10": [0.39, 1.17, 1.4, 3.5, 4.9], "optB88-vdW": [0.4, 1.19, 1.2, 3.3, 4.8], "RPBE": [0.43, 1.2, 1.1, 3.2, 4.7], "bonds_at_the_saddle": "C–C 2.31 Å", "log10_prefactor": 13.8}], "CO*": [{"step": "CO* → CO(g)", "values": "as above"}, {"step": "CO* → C* + O*", "rev-vdW-DF2": [1.45, 2.74, -16.5, -11.6, -8.1], "r²SCAN+rVV10": [1.52, 2.84, -17.6, -12.5, -8.9], "optB88-vdW": [1.36, 2.79, -17.1, -12.0, -8.5], "RPBE": [2.04, 3.03, -19.7, -14.2, -10.3], "bonds_at_the_saddle": "C–O 1.86 Å", "log10_prefactor": 12.5}]}, "the_precursor_alone": {"gases_given_off_less_taken_up_per_nm2": {"CO(g)": 29, "H2(g)": 16, "Co(CH2CHCH2)(CO)3(g)": -9.6, "C2H2(g)": 7.1, "C2H4(g)": 0.24, "CH3CHCH2(g)": 0.13}, "left_on_each_nm2": {"C2*": 6.8, "Co*": 0.12}, "one_of_its_routes": "Co(CH2CHCH2)(CO)3(g) → Co(s) + 3/2 C2H2(g) + 3 CO(g) + H2(g)", "steps": [{"step": "Co(CH2CHCH2)(CO)3(g) → Co(CH2CHCH2)(CO)3*", "values": "as above"}, {"step": "Co(CH2CHCH2)(CO)3* → Co(CH2CHCH2)(CO)2* + CO*", "values": "as above"}, {"step": "Co(CH2CHCH2)(CO)2* → Co(CH2CHCH2)(CO)* + CO*", "values": "as above"}, {"step": "Co(CH2CHCH2)(CO)* → Co(CH2CHCH2)* + CO*", "values": "as above"}, {"step": "Co(CH2CHCH2)* → Co(CH2CHCH)* + H*", "values": "as above"}, {"step": "Co(CH2CHCH)* → Co* + CH2CHCH*", "values": "as above"}, {"step": "CH2CHCH* → CH2CHC* + H*", "values": "as above"}, {"step": "CH2CHC* → CHC* + CH2*", "values": "as above"}, {"step": "CO* → CO(g)", "times": "3", "values": "as above"}, {"step": "CH2* → CH* + H*", "rev-vdW-DF2": [0.2, 0.61, 7.7, 8.6, 9.3], "r²SCAN+rVV10": [0.07, 0.6, 7.8, 8.7, 9.4], "optB88-vdW": [0.24, 0.69, 6.8, 7.9, 8.7], "RPBE": [0.38, 0.79, 5.8, 7.1, 8.0], "bonds_at_the_saddle": "C–H 1.73 Å", "log10_prefactor": 14.0}, {"step": "CHC* + H* → C2H2*", "values": "as above"}, {"step": "2 CH* → C2H2*", "times": "1/2", "rev-vdW-DF2": [-0.08, 1.26, 0.0, 2.3, 3.9], "r²SCAN+rVV10": [0.16, 1.41, -1.7, 0.9, 2.7], "optB88-vdW": [-0.03, 1.32, -0.7, 1.7, 3.4], "RPBE": [-0.23, 1.24, 0.2, 2.4, 4.0], "bonds_at_the_saddle": "C–C 2.10 Å", "log10_prefactor": 13.3}, {"step": "C2H2* → C2H2(g)", "times": "3/2", "values": "as above"}, {"step": "2 H* → H2*", "values": "as above"}, {"step": "H2* → H2(g)", "values": "as above"}, {"step": "Co* → Co(s)", "values": "as above"}]}, "by_thermodynamics": {"about": "Each reactant's most favourable overall reaction by itself or with the film, whatever its rate, among the calculated solids and this network's gases, by rev-vdW-DF2's free energy at 300 °C.", "Co(CH2CHCH2)(CO)3": {"reaction": "4 CoSi(s) + Co(CH2CHCH2)(CO)3(g) → 5/2 Co2Si(s) + 3/2 SiO2(s) + 19/4 C(s) + 5/4 CH4(g)", "electronic energy, and free energy at 200, 300 and 400 °C with each gas at 1 bar, in eV": {"rev-vdW-DF2": [-8.73, -8.06, -7.93, -7.79], "r²SCAN+rVV10": [-9.76, -9.09, -8.96, -8.82], "optB88-vdW": [-9.29, -8.63, -8.49, -8.35], "RPBE": [-6.76, -6.1, -5.97, -5.83]}, "agreement": "The functionals agree on the sign at 300 °C, where they differ by up to 2.99 eV, or 38% of its mean size."}, "SiH3CH3": {"reaction": "SiH3CH3(g) → SiC(s) + 3 H2(g)", "electronic energy, and free energy at 200, 300 and 400 °C with each gas at 1 bar, in eV": {"rev-vdW-DF2": [-0.01, -1.2, -1.38, -1.57], "r²SCAN+rVV10": [0.08, -1.11, -1.29, -1.48], "optB88-vdW": [0.03, -1.17, -1.35, -1.53], "RPBE": [0.6, -0.59, -0.77, -0.96]}, "agreement": "The functionals agree on the sign at 300 °C, where they differ by up to 0.61 eV, or 51% of its mean size."}}, "decomposition_in_the_gas": {"method": "Single points in Gaussian bases in our DFT code, on PBE0-D3(BJ) structures, for the single steps that a search with the learned potential OrbMol-v2 found likeliest. Saddles have transition-state theory's rates, and bonds that break without one a ceiling, from rejoining at every collision. The rates are for 10 Pa of the vapour in 100 Pa of N2, and are forward ones alone, so less is lost where the products rejoin. Surfaces, chains and routes of several steps aren't counted, and can be far faster. Against 5 measured rates of silanes' and aluminium alkyls' eliminations at high pressure, the rates were off by a mean factor of 18.1 in ωB97M-V, 19.8 in PBE0-D3(BJ) and 86.0 in r²SCAN-D4. As free-energy barriers, in ωB97M-V, 8 differences between them of over 0.2 eV (0.68 on average) were 29% off, and 100% had the right sign. So ωB97M-V missed our pass mark (tenfold, with differences under 50% off and 85% right in sign). No transition metal's rate was checked, nor the slowing at low pressure. These rates aren't in the simulation.", "Co(CH2CHCH2)(CO)3": {"fastest_at_400_°C": "Co(CH2CHCH2)(CO)3 → Co(CH2CHCH2)(CO)2 + CO", "log10 of a ceiling on the calculated channels' forward rate per second at 200, 300 and 400 °C": {"ωB97M-V": [5.6, 6.3, 6.6], "PBE0-D3(BJ)": [4.8, 5.8, 6.3], "r²SCAN-D4": [3.1, 4.9, 5.8], "ωB97M(2)": [0.8, 3.6, 5.1], "CCSD(T)": [4.6, 5.7, 6.3]}}, "SiH3CH3": {"fastest_at_400_°C": "SiH3CH3 → SiHCH3 + H2", "doubts": ["This molecule is one of the check's. At 915 °C and high pressure, ωB97M-V's rate for single molecules is 1.8 times too slow."], "log10 of the calculated channels' forward rate per second at 200, 300 and 400 °C": {"ωB97M-V": [-14.1, -9.2, -5.7], "PBE0-D3(BJ)": [-12.9, -8.2, -4.9], "r²SCAN-D4": [-12.6, -7.9, -4.7], "ωB97M(2)": [-15.1, -10.0, -6.4], "CCSD(T)": [-14.6, -9.5, -6.0]}}}}, "simulated_growth": {"about": "Simulated every 25 °C. Growth is the metal's atoms a nm² in the last cycle, and counts from 0.15. It's unlimited, as in chemical vapour deposition, if it's over 30 or if a dose of the precursor by itself still deposits over a quarter as much after 200 to 1,900 s of it, on the shared steps, which lack any traps or routes that this cycle's add. That deposit may then still be changing, by tenfold or more. What one reactant deposits otherwise is named at about that share, and etching is a net loss of the metal. Such rates assume an endless supply of gas. Self-limited growth needn't be saturated, since the cycle may clear the residues that stop a reactant by itself. A window is where growth is self-limited, the metal's share of the deposit is within 9 at.% of the film's, the precursor doesn't go on depositing with its residues, and no foreign solid is named. One is named only if it's favoured at the end of every dose (in unlimited growth, of the precursor's), among the elements and the incomplete set of compounds, nearly all binary, that were calculated. The face also has to hold over one atom a nm² of each of its foreign elements, even if only in whole ligands, so a solid may be favoured within a window too. Of several, the one that gains most for each of its atoms is named, though another may be more stable. All four functionals put every checked deposition from a halide, a carbonyl or RuO4 too far uphill, by about half of its enthalpy's mean size, so a lack of growth, or etching, may be false even where they agree.", "doubt": "Any metal from the precursor by itself grows at this compound face's rates, though it would soon cover the face, so such growth may be false. The precursor's carbon has no sink in the model's main runs, so any that stays shuts the face, and limits the growth by assumption. A lack of deposition by the precursor alone, or a window's upper end, is therefore no sign that it's stable. In the other limit, if its carbon can also become graphite with no barrier, which may be too easy, the precursor alone first goes on depositing at 200 °C in rev-vdW-DF2. Only bare C atoms and chains become graphite, so any other fragments can jam the face, and delay that by over 100 K. Growth counts as self-limited at 375 to 500 °C in RPBE, though it's unlimited at a lower temperature. Only thresholds tell the two apart, so it may still rise in step with the dose. ", "rev-vdW-DF2": {"outcomes": {"50 to 150 °C": "no growth of CoSi, with solid C favoured", "175 °C": "self-limited growth, off the film's composition, with solid C favoured", "200 to 250 °C": "no growth of CoSi, with solid C favoured", "275 to 425 °C": "unlimited growth, off the film's composition, with solid C favoured", "450 °C": "unlimited growth, off the film's composition, with solid C favoured; the precursor by itself deposits more if its residues can form Co3C (which is unstable to its elements at 300 °C, and so stands for an impure film)", "475 to 650 °C": "unlimited growth, off the film's composition, with solid C favoured; a dose converts or removes nearly all of the main solid within reach, so the amounts may depend on that assumed depth; the precursor by itself deposits more if its residues can form Co3C (which is unstable to its elements at 300 °C, and so stands for an impure film)"}, "°C": [100, 150, 200, 250, 300, 350], "Co in a cycle": [0.035, 0.05, 0.12, 0.053, 2.5, 3.9, 4.9], "Si in a cycle": [0.069, 0.1, 0.24, 0.11, 5.0, 7.8, 9.8], "Co from the precursor alone, with no sink for its carbon": [0.006, 0.012, 0.12, 0.075, 1.3, 2.5, 3.5], "Co from the precursor alone, if its residues can form solids, and its carbon graphite, with no barrier": [0.006, 0.014, 0.8, 12, 79, 520, 2600], "still_changing_in_the_last_cycle": "100 to 150 °C", "earlier_cycles_that_did_grow_where_the_last_doesn't,_if_ten_or_more": {"100 °C": 13, "125 °C": 62, "150 °C": 12, "200 °C": 32}, "C left in broken ligands by its first dose": [0.48, 4.7, 12, 12, 13, 14, 14], "at_150_°C_where_the_cycles_give_no_growth": {"left_on_each_nm2": {"CH2CHC*": 2.3, "Co(CH2CHCH)*": 1.5, "C2*": 0.19}, "most_limiting_step": "CH2CHC* → CHC* + CH2*, in the dose and purge of SiH3CH3. Its barrier on the bare face is 1.49 eV. Made ten times faster both ways, it raises the growth a few cycles later from 0.051 to 0.41, the most of 23 tried that pile up no residue. Over the last 20 of 200 more cycles the mean growth is 0.12 with that haste, and 0.054 without."}}, "r²SCAN+rVV10": {"°C": [100, 150, 200, 250, 300, 350], "Co in a cycle": [0.42, 0.017, 0.21], "Si in a cycle": [0.034, 0.42], "Co from the precursor alone, with no sink for its carbon": [0.0065, 0, 0, 0.024, 0.19], "Co from the precursor alone, if its residues can form solids, and its carbon graphite, with no barrier": [0.0065, 0], "still_changing_in_the_last_cycle": "125 to 150 °C", "C left in broken ligands by its first dose": [0.53, 2.6, 13, 13, 13, 14], "at_100_°C_where_the_cycles_give_no_growth": {"most_limiting_step": "Co(CO)* → Co* + CO*, in the dose and purge of SiH3CH3. Its barrier on the bare face is 0.37 eV. Made ten times faster both ways, it raises the growth a few cycles later from 0.064 to 0.17, the most of 13 tried that pile up no residue. Over the last 20 of 200 more cycles the mean growth is 0.081 with that haste, and 0.051 without. It makes a bare adatom, which real growth may not need."}}, "optB88-vdW": {"outcomes": {"50 to 150 °C": "no growth of CoSi, with solid C favoured", "175 °C": "self-limited growth, off the film's composition, with solid C favoured", "200 to 550 °C": "unlimited growth, off the film's composition, with solid C favoured", "575 to 650 °C": "unlimited growth, off the film's composition, with solid C favoured; the precursor by itself deposits more if its residues can form Co3C (which is unstable to its elements at 300 °C, and so stands for an impure film)"}, "°C": [100, 150, 200, 250, 300, 350], "Co in a cycle": [0.03, 0.049, 1.0, 3.2, 29, 180, 740], "Si in a cycle": [0.06, 0.098, 2.0, 6.4, 57, 370, 1500], "Co from the precursor alone, with no sink for its carbon": [0.0053, 0.26, 3.1, 27, 180, 740], "Co from the precursor alone, if its residues can form solids, and its carbon graphite, with no barrier": [0.0053, 0.03, 0.32, 5.9, 38, 290, 1700], "still_changing_in_the_last_cycle": "100 to 150 °C", "earlier_cycles_that_did_grow_where_the_last_doesn't,_if_ten_or_more": {"125 °C": 14, "150 °C": 18}, "C left in broken ligands by its first dose": [0.71, 8.1, 11, 10, 10, 10, 10], "at_150_°C_where_the_cycles_give_no_growth": {"left_on_each_nm2": {"Si*": 13, "CH2CHC*": 3.5, "Co(CH2CHCH)*": 0.57}, "most_limiting_step": "Co(CH2CHCH2)* → Co* + CH2CHCH2*, in the dose and purge of SiH3CH3. Its barrier on the bare face is 1.12 eV. Made ten times faster both ways, it raises the growth a few cycles later from 0.048 to 0.23, the most of 24 tried that pile up no residue. Over the last 20 of 200 more cycles the mean growth is 0.075 with that haste, and 0.042 without. It makes a bare adatom, which real growth may not need."}}, "RPBE": {"outcomes": {"50 to 200 °C": "no growth of CoSi, with solid C favoured", "225 to 275 °C": "unlimited growth, off the film's composition, with solid C favoured", "300 to 325 °C": "unlimited growth, off the film's composition", "350 °C": "unlimited growth, off the film's composition; the precursor by itself deposits more if its residues can form Co3C (which is unstable to its elements at 300 °C, and so stands for an impure film)", "375 to 450 °C": "self-limited growth, off the film's composition", "475 to 500 °C": "self-limited growth, off the film's composition, with solid C favoured", "525 to 650 °C": "no growth of CoSi, with solid C favoured"}, "°C": [100, 150, 200, 250, 300, 350], "Co in a cycle": [0.006, 0.011, 0.07, 0.27, 0.29, 0.28, 0.25], "Si in a cycle": [0.012, 0.021, 0.54, 0.58, 0.56, 0.5], "Co from the precursor alone, with no sink for its carbon": [0.0075, 0.012, 0.23, 0.12, 0.041], "the same if its residues can form solids": [0.0075, 0.012, 0.23, 0.18, 0.073], "Co from the precursor alone, if its residues can form solids, and its carbon graphite, with no barrier": [0.0076, 0.01, 0.021, 0.29, 0.34, 0.33, 0.3], "C left in broken ligands by its first dose": [0.94, 1.0, 0.86, 0.8, 0.56, 0.51, 0.53], "at_200_°C_where_the_cycles_give_no_growth": {"left_on_each_nm2": {"Si*": 13, "CH2CHC*": 0.56, "CO*": 0.28, "C2*": 0.15}, "most_limiting_step": "CH2CHC* → CHC* + CH2*, in the dose and purge of SiH3CH3. Its barrier on the bare face is 1.53 eV. Made ten times faster both ways, it raises the growth a few cycles later from 0.07 to 0.15, the most of 31 tried that pile up no residue. Over the last 20 of 200 more cycles the mean growth is 0.15 with that haste, and 0.07 without."}}, "rev-vdW-DF2, if every adsorbate crowds every other": {"50 °C": "no growth of CoSi", "75 to 100 °C": "no growth of CoSi, with solid C favoured", "125 to 575 °C": "no growth of CoSi", "600 to 650 °C": "no growth of CoSi; the precursor by itself deposits more if its residues can form Co3C (which is unstable to its elements at 300 °C, and so stands for an impure film)"}}, "one_simulated_cycle": {"about": "Cycle 74 of rev-vdW-DF2's simulation at 175 °C, on each nm². Only the largest amounts are given.", "doses": [{"dose": "Co(CH2CHCH2)(CO)3", "gases_given_off_less_taken_up": {"CO(g)": 0.7, "Co(CH2CHCH2)(CO)3(g)": -0.23, "H2(g)": 0.094, "C2H2(g)": 0.073, "C2H4(g)": 0.034, "CH3CHCH2(g)": 0.031}, "left_after_its_purge": {"Si*": 15, "CH2CHC*": 2.0, "C2*": 1.4, "Co(CH2CHCH)*": 1.1}, "change_in_solids": {"CoSi2(s)": 0.12}}, {"dose": "SiH3CH3", "gases_given_off_less_taken_up": {"H2(g)": 0.9, "SiH3CH3(g)": -0.47, "C2H4(g)": 0.27, "C2H2(g)": 0.11, "CH3CHCH2(g)": 0.033}, "left_after_its_purge": {"Si*": 15, "CH2CHC*": 2.0, "C2*": 1.4, "Co(CH2CHCH)*": 0.96}, "change_in_solids": {"CoSi2(s)": 0.12}}]}, "simulated_window_up_to_400_°C": {"rev-vdW-DF2": "none", "r²SCAN+rVV10": "none", "optB88-vdW": "none", "RPBE": "none", "agreement": "No functional has one.", "rev-vdW-DF2, if every adsorbate crowds every other": "none", "self-limited growth, without the window's other conditions": {"rev-vdW-DF2": "175 °C", "r²SCAN+rVV10": "125 to 175 °C", "optB88-vdW": "175 °C", "RPBE": "375 to 400 °C"}}}